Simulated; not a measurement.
{"formula": "CdSiAs2", "space_group": "I-42d", "property": "point defect", "of": {"defect": "O on As's site"}, "method": {"name": "r²SCAN supercell at one k-point, searched from several starting structures in PBEsol, corrected for its size, and set against HSE06's band edges", "program": "VASP 6.6.1, with our DFT code for the band edges and the permittivity, and pydefect 0.10.1 for the correction", "known_error": "Twenty donors' levels were 0.15 eV from measured ones on average, but the seven deeper than 0.1 eV were 0.4 off and the worst 1.4; formation energies were 0.5 eV off for Schottky and Frenkel pairs, nearly all in halides, and a like calculation of neutral oxygen vacancies was 0.8 eV off."}, "notes": ["Charges from +1 to −3 were calculated, in a supercell of 48 atoms whose images lie 10.8 Å apart. There, at one mean-value k-point, away from Γ, VASP relaxed 18 defect structures with PBEsol, and then, with r²SCAN, the best at each charge that the defect held. A relaxation stops, often at its first step in the second functional, once it is predicted to gain under 4 meV more in the first or 8 meV in the second, and that gain is counted. One that runs out of steps may have up to 50 meV left. The size correction (after Kumagai and Oba) uses a static permittivity of 13.5 to 14.1 by axis.", "O₂ is taken as no richer than at 1000 K and 1 bar, and all else is at 0 K.", "Only the nearest neighbours are listed, so longer bonds may be left out."], "caution": "Some of these results are doubtful; see the notes after them.", "structure": {"cell": {"a": 5.918, "c": 10.937}, "sites": [["Cd", "4a", 0, 0, 0], ["Si", "4b", 0, 0, 0.5], ["As", "8d", 0.2905, 0.25, 0.125]], "relaxed_in": "r²SCAN", "starting_structure": "a calculated one from the Materials Project"}, "values": {"host_band_gap_eV": 1.43, "stable_charges": [1, -1], "transition_levels": [{"charges": "+1/-1", "above_valence_band_eV": 0.98, "below_conduction_band_eV": 0.45}], "formation_energy_with_fermi_level_at_valence_band_top_eV": {"+1": 1.57, "0": 2.82, "-1": 3.52, "-2": 5.33, "-3": 6.95}, "formation_energy_with_fermi_level_in_mid_gap_eV": 2.28, "growth_for_these_energies": {"favours_the_defect": "most", "chemical_potentials_from_elements_at_0_K_eV": {"O": -4.53, "As": -0.39}, "in_equilibrium_with": ["elemental Si", "solid Cd₃As₂ from the Materials Project", "solid SiO₂ from the Materials Project"]}, "capture_of_a_carrier": {"charge_before": 0, "captures": "electron", "zero_phonon_line_eV": 0.73, "relaxation_energy_eV": 0.63, "mean_phonon_energy_meV": 14, "huang_rhys_factor": 45.1, "classical_barrier_to_nonradiative_capture_eV": 0.0, "emission_peak_if_radiative_eV": null, "emission_width_at_300_K_eV": null}}, "ground_state": {"method": "r²SCAN", "program": "our DFT code", "energy_above_hull_meV_per_atom": 0, "magnetic_order": "none"}, "notes_on_the_results": {"notes": ["Aligned by the mean electrostatic potential, HSE06's valence-band top lies 0.20 eV below r²SCAN's, and its conduction-band bottom 0.14 eV above r²SCAN's, whose gap is 1.09 eV with the supercell's settings. Unless it is said below, a deep level stays put while those edges move, so its depth changes by that edge's shift.", "The level (+1/−1) takes more than one electron at once (negative U), and there the charge 0 lies 0.27 eV higher.", "At a charge of +1, it has 2 Si at 1.70 Å, where As had 2 Si at 2.37 Å and 2 Cd at 2.65 Å, and lies 0.8 Å off the site. At a charge of −1, it has 2 Si at 1.66 to 1.70 Å, where As had 2 Si at 2.37 Å and 2 Cd at 2.65 Å, and lies 1.0 Å off the site, and one Si atom has moved 1.3 Å towards the defect's site.", "At a charge of −3 it or the atoms near it can rearrange, but the best such structure that was found misses being stable by 0.57 eV where it comes nearest: it has 2 Si at 1.62 to 1.72 Å, where As had 2 Si at 2.37 Å and 2 Cd at 2.65 Å, and lies 1.2 Å off the site, and one Si atom has moved 1.5 Å towards the defect's site.", "At a charge of 0 the defect can capture an electron from the conduction-band bottom, which frees 0.73 eV. The atoms then move, by 12.7 amu^½ Å in mass-weighted distance, and give 0.63 eV to phonons, so the emission peaks at 0.09 eV. Of that relaxation, 0.03 eV is the correction for the cell's size, mostly for the ions' polarisation beyond it. The motion and its forces are only those within the cell. By the forces that set off that motion, the phonons' mean energy is 14 meV, and so the Huang–Rhys factor is 45. That makes the band 0.22 eV wide at half its height in the cold, and 0.43 eV at 300 K. The two states' parabolas cross 0.00 eV up, which is the classical barrier to capture without light. Any error in HSE06's gap passes into these energies. This capture is at the level (0/−1), 0.70 eV above the valence-band top and 0.73 eV below the conduction-band bottom. That isn't among the levels above, since the state at a charge of 0 misses being stable by 0.27 eV where it comes nearest. In that state, with one unpaired electron and 58% of the atoms' spin on two Cd and two As, it has 2 Si at 1.71 Å, where As had 2 Si at 2.37 Å and 2 Cd at 2.65 Å, and lies 0.9 Å off the site. Stiff modes rule the phonons' mean energy, so the Huang–Rhys factor is a lower bound. By these energies so much of what the capture frees goes to phonons that it would hardly give light, so its peak and width are only for information. In our tests in GaN, this method's emission peaks were 0.15 to 0.9 eV too low.", "These further numbers aren't settled. At a charge of 0 the search for a trapped electron found one that is bound by 0.02 eV, but only 18% of it lies on its leading atom. The distortion that traps the electron costs 0.58 eV, so that its light would peak at 0.83 eV.", "The remaining notes are on the crystal's structure and ground state.", "At its size, the gap in r²SCAN is typically 20 to 40% too narrow, by our tests, and can be under half the real one."]}, "run_times": {"this_property": ["Our DFT code, r²SCAN single point (8 atoms, 75 k-points): 4 s on 4 vCPUs (AMD EPYC).", "Our DFT code, HSE06 single point with band energies (8 atoms, 75 k-points, bands at 4 k-points): 55 s on 16 vCPUs (Intel Xeon).", "Our DFT code, r²SCAN single point with band energies (8 atoms, 5×5×5 k-mesh, bands at 4 k-points): 9 s on 4 vCPUs (AMD EPYC).", "Our DFT code, r²SCAN DFPT Γ-point phonons, permittivity and Born charges with their ground state (8 atoms, 147 k-points, 147-point k-mesh for the density and further k-points of its own for the field's response): 3.1 min on 4 vCPUs (Intel Xeon 6975P-C).", "pydefect, finite-size charge corrections, 24 runs: 2 to 4 s each on 4 vCPUs (Intel Xeon), summing to 54 s.", "Its runs, timed or not, include those on the perfect crystal, and any on an element, but not those behind its hull of competing phases."]}}